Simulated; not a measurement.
{"formula": "Pb2Hg4O(NO3)6", "space_group": "Fd-3m", "property": "lattice thermal conductivity", "of": {"temperature_K": 300}, "method": {"name": "the phonons' Boltzmann equation with three-phonon, four-phonon and isotope scattering, and wave-like tunnelling between branches, on forces from r²SCAN", "program": "The DFT code, phono3py 4.13 and FourPhonon 1.3, with our own scripts for the force constants", "known_error": "In our tests near 300 K, some in PBEsol, crystals that were too anharmonic for this method or had imaginary modes came out at 0.3 to 4 times the measured value."}, "notes": ["The crystal is taken as perfectly ordered, and any mixing of its elements on one kind of site, as in a solid solution, would usually lower the conductivity, and greatly if their masses differ widely.", "Wavevectors q are in the reciprocal axes of the conventional cell.", "The vibrations are calculated without spin–orbit coupling, which can shift them with such heavy atoms.", "The remaining notes are on the crystal's structure and ground state.", "The gap in r²SCAN is typically 20 to 30% too narrow, by our tests."], "caution": "Some of these results are doubtful; see the notes after them.", "values": {"conductivity_W_per_m_K": null}, "structure": {"origin_choice": 2, "cell": {"a": 15.53}, "sites": [["Pb", "16c", 0, 0, 0], ["Hg", "32e", 0.4539, 0.4539, 0.4539], ["N", "48f", 0.3622, 0.125, 0.125], ["O", "8b", 0.375, 0.375, 0.375], ["O", "48f", 0.2811, 0.125, 0.125], ["O", "96g", 0.0755, 0.0755, 0.8477]], "relaxed_in": "r²SCAN", "starting_structure": "a calculated one from the Materials Project"}, "ground_state": {"method": "r²SCAN", "program": "dft", "energy_above_hull_meV_per_atom": 0, "magnetic_order": "none"}, "notes_on_the_results": {"notes": ["The conductivity isn't settled, since at 300 K the calculated widths of its phonons are on average 27.3% of their frequencies, counting none as over 100%, and we trust this perturbation theory only up to 8%. Without four-phonon scattering, whose calculated rates are unsure once they are so high, the mean width would be 9.1%. The fitted force constants give no imaginary phonon.", "The solution itself came to 0.65 W/(m K), as a mean over directions. That and the figures below may be far off, and count as no values. In our tests, crystals that were too anharmonic mostly came out at 0.4 to 0.9 times their measured conductivities, but CuI at 4 times. The force constants were fitted to the forces in 22 randomly displaced supercells, with Born charges found by perturbation theory with r²SCAN.", "The heat capacity is 1.86 MJ/(m³ K). In displacements as large as classical thermal motion's, the cubic forces are 14% of the harmonic ones. The strongest bonds set that figure, which says little of a loosely held atom. Over all the modes, most of which carry little heat, the phonons' widths are on average 27.3% of their frequencies, and would be 9.1% without four-phonon scattering. Four-phonon collisions make 33% of the scattering of those that carry the heat.", "Half of the heat is carried by phonons below 48 cm⁻¹, and nine tenths below 232, in a spectrum that reaches 1407 and whose widest gap runs from 1071 to 1348. Half is carried by free paths of over 5.1 nm, in modes that hold 1.0% of the heat capacity. Half is carried by phonons that are faster than 1.1 km/s, and half by those that live longer than 5.0 ps. These medians follow whichever modes still carry the heat, so more scattering can raise them.", "By frequency, in steps of 25 cm⁻¹ from zero, the shares of the heat are 37, 14, 4, 5, 6, 3, 0, 0, 18 and 11%, with 2% above 250. By branch, counted from the lowest at each wavevector, the first 6 carry 11, 9, 0, 0, 1 and 16%, and the other 180 together 62%.", "These are the 8 modes with the largest shares of the heat on this mesh of 125 wavevectors, each with its number of equivalent wavevectors, its frequency, speed and lifetime, and their joint share: branch 6 at q = (1/5, 1/5, 1/5), ×8, 23 cm⁻¹, 2.9 km/s, 5.0 ps, 12.0%; branch 107 at q = (4/5, 2/5, 0), ×24, 223 cm⁻¹, 1.3 km/s, 7.1 ps, 5.9%; branch 2 at q = (1/5, 1/5, 1/5), ×8, 8 cm⁻¹, 1.0 km/s, 14 ps, 4.4%; branch 1 at q = (1/5, 1/5, 1/5), ×8, 8 cm⁻¹, 1.0 km/s, 14 ps, 4.4%; branch 6 at q = (2/5, 0, 0), ×6, 24 cm⁻¹, 2.6 km/s, 2.9 ps, 3.8%; branch 108 at q = (4/5, 2/5, 0), ×24, 233 cm⁻¹, 1.1 km/s, 6.4 ps, 3.5%; branch 106 at q = (1/5, 1/5, 1/5), ×8, 206 cm⁻¹, 1.4 km/s, 9.9 ps, 3.1%; branch 13 at q = (3/5, 1/5, 1/5), ×24, 39 cm⁻¹, 2.0 km/s, 1.1 ps, 2.8%. The modes nearest Γ also stand for the longer waves that the mesh misses, so their shares, and those of the lowest frequencies, depend on the mesh. The four-phonon rates are sampled at random, so the lifetime and share of a mode that is scattered mostly that way can be far off.", "It would be 20% higher without four-phonon scattering, 1% higher with one isotope of each element, and the same by relaxation times, which treat every collision as resisting the flow. Tunnelling between modes gives 73% of it, or 0.47 W/(m K), which is left out of the shares of the heat above. Our own correction for the longest sound waves, which phono3py's mesh samples poorly, gives 3% of the conductivity. In grains of 100 nm, whose walls scatter every phonon, it is 0.64 W/(m K), or 98% as much. That includes 0.47 W/(m K) of tunnelling, which was calculated again with the walls' scattering added to the modes' widths. Of the heat in those grains, tunnelling aside, half is carried below 53 cm⁻¹ and nine tenths below 232, and the lowest three branches carry 20%. Tunnelling isn't calculated again for the mean values without four-phonon scattering and with one isotope of each element, but is held at 0.47 W/(m K).", "By the fitted force constants, the lowest optical mode at Γ is 21 cm⁻¹, with 84% of its kinetic energy on Hg and 11% on Pb; and the lowest mode of the waves that double the cell, at L, is 17 cm⁻¹, moving the atoms mostly across the wavevector, with 78% of its kinetic energy on Hg and 10% on O. Under 40 cm⁻¹ the fit can be off by tens of cm⁻¹, and can hide a weak instability. A mode can be low because its atoms are heavy, so these shares needn't show which atom is held most loosely.", "At 300 K its phonons are strongly damped. Heat then also shifts their frequencies, which is left out, and can change the value by a third or more. The widths and the four-phonon share may be too high, and the conductivity too low, since the crystal has stiff bonds, with phonons up to 1407 cm⁻¹, and where such bonds swing, as in a molecular ion, this method can overstate four-phonon scattering.", "A separate calculation of its harmonic spectrum, by frozen waves, found no imaginary mode at its own wavevectors."]}, "run_times": {"this_property": ["Drawing of randomly displaced supercells: 4 s on 4 vCPUs (AMD EPYC).", "r²SCAN single point, 26 runs: from 23 s (186 atoms, 2 k-points) to 2.3 min (248 atoms, 4 k-points) on 16 vCPUs, summing to 22 min.", "r²SCAN DFPT permittivity and Born charges with their ground state (62 atoms, 16 k-points, further k-points of its own for the field's response): 35 s on 16 vCPUs (AMD EPYC).", "phono3py and FourPhonon, phonon Boltzmann transport with three-phonon scattering and randomly sampled four-phonon processes, after a fit of force constants to given forces (62 atoms, 125 three-phonon q-points): 8.0 min on 16 vCPUs (AMD EPYC).", "Together these used 8.2 vCPU-hours."]}}